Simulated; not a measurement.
{"formula": "Ge(N2H6)F6·H2O", "space_group": "Pnma", "property": "effective masses", "method": {"name": "r²SCAN+rVV10 without spin–orbit coupling or phonons, as the bare bands' conductivity masses, averaged over each edge's carriers at 300 K", "program": "The DFT code and BoltzTraP2 26.3.1"}, "notes": ["A carrier's mass is the harmonic mean over directions.", "The distance to the next band is the least at one k-point, among the states within 0.1 eV of the edge.", "Values are capped at 50 mₑ. A heavier mass is only rough, and the interpolation's noise can make it far too light.", "Coordinates of k are in the reciprocal axes of the conventional cell.", "The remaining notes are on the crystal's structure and ground state.", "In a crystal of molecules, the gap in r²SCAN+rVV10 was typically 35 to 45% narrower than by G₀W₀ in our tests."], "caution": "Some of these results are doubtful; see the notes after them.", "structure": {"cell": {"a": 8.721, "b": 9.103, "c": 7.271}, "sites": [["N", "8d", 0.0394, 0.0295, 0.0782], ["H", "4c", 0.2656, 0.25, 0.8526], ["H", "4c", 0.3201, 0.25, 0.057], ["H", "8d", 0.0407, 0.5767, 0.8356], ["H", "8d", 0.0921, 0.5558, 0.1461], ["H", "8d", 0.1211, 0.1086, 0.0351], ["Ge", "4c", 0.1574, 0.25, 0.4875], ["O", "4c", 0.2282, 0.25, 0.9791], ["F", "4c", 0.3372, 0.25, 0.6262], ["F", "4c", 0.4907, 0.25, 0.1615], ["F", "8d", 0.0811, 0.1119, 0.6335], ["F", "8d", 0.2429, 0.1101, 0.3449]], "relaxed_in": "r²SCAN+rVV10", "starting_structure": "a measured one from the Crystallography Open Database"}, "values": {"electron_mass_mₑ": 0.78, "electron_masses_by_direction_mₑ": {"along b": 0.68, "along a": 0.7, "along c": 1.0}, "electron_density_of_states_mass_mₑ": 0.78, "effective_density_of_conduction_states_at_300_K_per_cm3": 1.7e+19, "conduction_bottom_at": "Γ", "distance_to_the_next_conduction_band_eV": 1.09, "hole_mass_mₑ": 5.5, "hole_masses_by_direction_mₑ": {"along b": 2.7, "along c": 6.4, "along a": "over 50"}, "hole_density_of_states_mass_mₑ": 10, "effective_density_of_valence_states_at_300_K_per_cm3": 8.1e+20, "valence_top_at": "near k = (0, 0, 0.4)", "distance_to_the_next_valence_band_eV": 0.0}, "ground_state": {"method": "r²SCAN+rVV10", "program": "dft", "energy_above_hull_meV_per_atom": 65, "magnetic_order": "none"}, "notes_on_the_results": {"notes": ["Holes, whose edge lies at a point near k = (0, 0, 0.4): 2.66 mₑ along b, 6.39 along c and 110 along a, with a harmonic mean of 5.54. Their density-of-states mass, with all bands and valleys, is 10.2 mₑ. At the edge's own wavevector, the next band lies 0.02 eV lower. Among the states within 0.1 eV of the edge, that vertical distance falls to zero.", "The remaining notes are on the crystal's structure and ground state.", "Its volume ends 5% smaller than in the measured structure from which it began. The calculation leaves out thermal and zero-point expansion."], "on_the_method": {"known_error": "We have no test on crystals of molecules or on bands as narrow as its holes', whose masses depend strongly on the functional, and whose real carriers often hop as small polarons."}}, "run_times": {"this_property": ["r²SCAN+rVV10 single point with band energies, 6 runs (72 atoms, 16 k-points): from 12 s (bands at 26 k-points) to 4.8 min (bands at 320 k-points) on 16 vCPUs, summing to 8.9 min.", "BoltzTraP2, band interpolation and Boltzmann transport (72 atoms, 9 bands, 335 irreducible k-points): 5 s on 4 vCPUs (AMD EPYC).", "Together these used 2.4 vCPU-hours."]}}